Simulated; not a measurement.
{"formula": "Na4VO4", "space_group": "P-1", "property": "altermagnetism and spin splitting", "method": {"name": "r²SCAN+U (U = 1 eV on V)", "program": "dft", "known_error": "Its classing of a given order agreed with a second analysis for all 137 antiferromagnets in our tests, so it is as sure as the calculated order and structure."}, "notes": ["In the calculated order, spins are opposed in all of the V–V pairs at 4.89 Å and in none at 5.01 Å. The real crystal's pattern can be another.", "The remaining notes are on the crystal's structure and ground state.", "r²SCAN+U can choose the wrong magnetic order, or give one to a crystal that really has none.", "A U can give moments to a compound with one d electron that really has none, as it does the metal SrVO₃, and VO₂, whose ions really pair."], "structure": {"cell": {"a": 5.71, "b": 5.723, "c": 8.521, "alpha": 86.15, "beta": 70.88, "gamma": 68.69}, "sites": [["Na", "2i", 0.0441, 0.2319, 0.4344], ["Na", "2i", 0.2139, 0.7612, 0.1797], ["Na", "2i", 0.226, 0.254, 0.0146], ["Na", "2i", 0.4478, 0.264, 0.6048], ["V", "2i", 0.4016, 0.7823, 0.7562], ["O", "2i", 0.1957, 0.9815, 0.642], ["O", "2i", 0.2219, 0.641, 0.9202], ["O", "2i", 0.3211, 0.4734, 0.376], ["O", "2i", 0.4365, 0.0239, 0.1995]], "relaxed_in": "r²SCAN+U (U = 1 eV on V)", "starting_structure": "a calculated one from the Materials Project"}, "values": {"is_altermagnet": false, "largest_spin_moment_within_a_sphere_μB": 0.71}, "ground_state": {"method": "r²SCAN+U", "program": "dft", "energy_above_hull_meV_per_atom": 0, "magnetic_order": "antiferromagnetic"}, "notes_on_the_results": {"notes": ["It isn't an altermagnet, since a translation takes one spin's atoms to the other's, which makes the two spins' bands the same at every k-point. None of the orders that were searched is one."]}}